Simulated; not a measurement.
{"material": "amorphous ZrO₂", "defect": "Al in place of Zr", "method": "These results are calculated by density functional theory, in the hybrid HSE06 unless a key names another functional. The film is modelled by 6 periodic cells, with no surface, which were chosen from 12 for a low energy and a wide gap. First the learned potential PET-MAD-S 1.6 quenched them from the melt at about 70 K/ps, with springs to keep hot anions from pairing. r²SCAN then aged each by keeping whichever of over 100 local disturbances lowered it, and r²SCAN+rVV10 relaxed it to zero stress. Plain r²SCAN then relaxed its atoms once more. Each site is a random Zr atom of a cell. The film only relaxes about the defect, and isn't melted or annealed with it, so an impurity that was there during growth may be bonded otherwise. Our plane-wave PAW DFT code relaxed each charge at fixed volume and spin, first in r²SCAN (500 eV) from distorted starts and from the neighbouring charges' structures, and then in HSE06 (450 eV) from the best of those, at Γ. Spin–orbit coupling and zero-point motion are left out. Charged cells have Kumagai and Oba's correction, and vertical levels that of Gake et al., both in our own code, with the film's dielectric constants from perturbation theory in r²SCAN, at Γ in one to three of its cells.", "known_error": "In our tests, mostly on vacancies, H and main-group guests in oxides and nitrides, a site's thermodynamic level in HSE06 moved by 0.05 eV in VASP at the same structures (root mean square), by 0.2 in a cell four times as large, and by 0.2 with 60% more starts, which moved a mean of six sites by 0.1. Most hardly moved, and a few by 1 eV or more. Those starts moved HSE06's vertical levels by 0.4 eV, and formation energies in both HSE06 and r²SCAN by 0.2, apart from two sites in Si₃N₄. Where we compared them, HSE06's gaps of such cells lay from about 1.5 eV under measured ones (SiO₂ and AlN) to about 1 over (Nb₂O₅), so whether a level near an edge is in a real film's gap isn't settled.", "check_against_measurements": "In HSE06, eleven vertical levels in amorphous oxides were 0.9 eV from measured absorption, photoemission and detrapping energies (root mean square), which misses our bar of 0.6, though an absorption also has the attraction that these leave out. The error in a change was 1.2 eV, against 2.1 for predicting none. HSE06's thermodynamic levels in two silicate glasses failed against redox potentials in melts: under 80% of pairs were in order, and changes were worse than predicting none. A melt compensates each charge and these cells don't, and the errors follow the defect's charge, by about 1 eV for each unit.", "definitions": "A level is the Fermi level at which two relaxed charges are equal in energy, whatever barrier lies between them. A vertical level keeps the atoms of its first charge, and has no attraction between electron and hole. Each method's edges are its own highest filled and lowest empty levels of the same cell with nothing added. They can be tail states, and they and the film's own traps can lie on the miscoordinated atoms that a fast quench leaves. U is the level at which a charge gains an electron less that at which it loses one. It is given only at sites where every carrier is on or beside the defect, and the spin on the Al changes in both steps with no bond between anions made or broken, so its mean needn't be the difference of the mean levels. A carrier counts as spread if under about half of it lies in a sphere of 15 atoms' volume. So small a cell can't hold a shallow, hydrogen-like state. A state with no unpaired electron is spin-restricted. Each method has its own state of each charge, which is the lowest that it found, except that one with a spread carrier has to be 0.7 eV lower to count, and one with a carrier trapped elsewhere 0.5 eV. Charges that weren't tried can be lower, as the film itself can trap further carriers. A bond is any contact within 0.45 Å of the covalent radii's sum that no third atom bridges at over 80°. Formation energies have the Fermi level at the method's own valence edge, and exchange atoms with fcc Al and ω-Zr. They leave out what the glass itself gained, where undoing the defect shows a gain. If the Al held all the change, its formal valence would be the charge plus 4. An atom's spin or share is that in its Voronoi cell.", "charges_tried": ["0", "−1"], "site": "2 of 6", "place_angstrom": [6.92, 5.76, 0.53], "bonds_of_the_Zr_that_was_there_in_r2scan": "O at 2.10, O at 2.12, O at 2.15, O at 2.20, O at 2.23, O at 2.25, O at 2.29, O at 2.45 Å", "the_host_cells_atoms_by_number_of_bonds_in_r2scan": {"O": {"2": 3, "3": 43, "4": 26}, "Zr": {"5": 1, "6": 15, "7": 16, "8": 4}}, "structure_before_relaxing_made_from_the_r2scan_host": {"lattice_angstrom": [[10.861, 0.151, -0.11], [0.15, 10.76, 0.045], [-0.113, 0.045, 11.464]], "positions_angstrom": {"O1": [0.73, 4.31, 7.29], "O2": [6.19, 6.11, 2.67], "O3": [8.78, 1.59, 7.95], "O4": [4.35, 8.71, 2.46], "O5": [4.2, 3.57, 3.59], "O6": [9.13, 3.8, 9.23], "O7": [7.6, 9.47, 9.8], "O8": [1.07, 7.69, 3.89], "O9": [5.86, 8.81, 6.15], "O10": [7.68, 1.45, 10.52], "O11": [7.83, 4.8, 4.19], "O12": [6.76, 4.52, 10.33], "O13": [4.13, 9.44, 11.27], "O14": [4.54, 1.29, 11.32], "O15": [1.92, 7.58, 10.97], "O16": [0.41, 2.26, 9.18], "O17": [2.06, 2.89, 0.31], "O18": [6.11, 3.83, 1.19], "O19": [1.89, 5.22, 5.14], "O20": [6.24, 3.5, 5.52], "O21": [0.19, 0.56, 0.43], "O22": [4.6, 7.07, 7.99], "O23": [7.41, 7.14, 4.8], "O24": [0.77, 10.2, 3.79], "O25": [3.66, 10.44, 4.67], "O26": [0.07, 10.2, 6.84], "O27": [3.08, 10.4, 7.68], "O28": [3.69, 4.33, 6.91], "O29": [3.76, 1.9, 5.94], "O30": [10.2, -0.07, 9.42], "O31": [2.92, 2.02, 8.66], "O32": [1.68, 2.32, 4.25], "O33": [6.6, 6.89, 9.81], "O34": [0.8, 1.76, 6.66], "O35": [5.22, 6.02, 5.3], "O36": [10.17, 5.62, 4.28], "O37": [10.24, 1.79, 2.98], "O38": [8.07, 9.63, 7.39], "O39": [2.84, 6.3, 2.16], "O40": [9.06, 10.29, 1.9], "O41": [8.75, 6.04, 10.92], "O42": [6.71, 9.46, 3.83], "O43": [2.85, 5.44, 9.22], "O44": [2.15, 10.86, 10.16], "O45": [7.63, 2.49, 3.04], "O46": [9.8, 7.99, 6.16], "O47": [0.65, 5.04, 10.47], "O48": [8.58, 4.92, 1.79], "O49": [0.96, 8.74, 9.03], "O50": [7.55, 6.92, 7.42], "O51": [1.6, 6.89, 7.17], "O52": [6.26, 4.65, 7.89], "O53": [5.37, 1.07, 2.92], "O54": [9.03, 4.99, 6.86], "O55": [10.57, 6.73, 1.85], "O56": [10.1, 6.87, 8.51], "O57": [10.09, 3.06, 0.39], "O58": [6.09, 0.96, 6.67], "O59": [9.24, 8.35, 3.64], "O60": [0.41, 4.04, 2.4], "O61": [6.71, 10.44, 1.16], "O62": [7.72, 7.58, 1.28], "O63": [10.16, 8.82, 0.2], "O64": [8.83, 10.87, 4.72], "O65": [4.8, 6.33, 11.43], "O66": [9.67, 2.81, 5.3], "O67": [4.3, 3.73, 10.22], "O68": [3.55, 7.81, 4.91], "O69": [1.77, 8.99, 1.58], "O70": [2.76, 0.76, 2.15], "O71": [5.67, 1.89, 8.96], "O72": [5.43, 10.08, 8.53], "Zr73": [5.48, 7.71, 4.08], "Zr74": [2.1, 3.29, 6.04], "Zr75": [3.45, 6.35, 6.39], "Zr76": [9.7, 1.86, 10.3], "Zr77": [2.2, 3.52, 9.95], "Zr78": [5.98, 2.73, 10.94], "Zr79": [10.01, 8.99, 7.95], "Zr80": [4.66, 10.47, 6.44], "Zr81": [8.51, 6.56, 3.11], "Zr82": [-0.11, 6.03, 6.3], "Zr83": [7.44, 0.43, 2.96], "Zr84": [0.94, 1.93, 1.68], "Zr85": [8.24, 5.58, 8.99], "Zr86": [4.92, 5.52, 9.45], "Zr87": [8.14, 9.26, 0.3], "Zr88": [8.09, 9.03, 5.37], "Zr89": [9.41, 3.56, 3.41], "Zr90": [4.7, 10.61, 1.38], "Zr91": [6.38, 8.25, 8.31], "Zr92": [7.22, 0.53, 8.55], "Zr93": [1.25, 6.65, 9.27], "Zr94": [5.25, 2.88, 7.09], "Zr95": [7.05, 5.39, 6.02], "Zr96": [2.51, 9.1, 3.61], "Zr97": [10.63, 8.91, 2.32], "Zr98": [10.33, 5.08, 0.46], "Zr99": [10.6, 0.93, 4.9], "Zr100": [3.9, 0.38, 9.58], "Zr101": [9.94, 3.18, 7.4], "Zr102": [0.9, 9.53, 11.03], "Zr103": [3.56, 7.54, 0.77], "Zr104": [1.12, 0.43, 8.23], "Zr105": [6.09, 3.96, 3.24], "Zr106": [1.28, 5.77, 3.23], "Zr107": [3.61, 1.68, 3.81], "Al108": [6.92, 5.76, 0.53]}}, "gap_in_hse06_ev": 5.35, "gap_in_r2scan_ev": 4.2, "levels": [{"charges": "0/−1", "above_valence_edge_in_hse06_ev": 0.83, "below_conduction_edge_in_hse06_ev": 4.51, "above_valence_edge_in_r2scan_ev": 0.14, "notes_on_hse06": ["Here the spin changes on the atoms beside the Al, and hardly on the Al itself."]}], "vertical_levels": [{"from_charge": "0", "to_charge": "−1", "above_valence_edge_in_hse06_ev": 2.76, "below_conduction_edge_in_hse06_ev": 2.59}], "states_in_hse06": [{"charge": "0", "unpaired_electrons": 1, "carriers": "on or beside the defect", "lowest_of_the_charges_tried_at_fermi_levels": "below 0.83 eV", "formation_energy_in_r2scan_ev": 5.21, "bonds_of_the_added_Al": "O at 1.80, O at 1.83, O at 1.87, O at 1.87, O at 2.08 Å", "atoms_with_most_spin": [{"atom": "O12", "spin": 0.54, "from_the_added_atom_angstrom": 1.9, "bonds": "Al at 1.87, Zr at 2.17, Zr at 2.43, Zr at 2.77 Å"}, {"atom": "O18", "spin": 0.41, "from_the_added_atom_angstrom": 2.1, "bonds": "Al at 2.08, Zr at 2.11, Zr at 2.11 Å"}], "other_minima": [{"uncorrected_energy_over_this_in_hse06_ev": -0.33, "unpaired_electrons": 1, "carriers": "some trapped elsewhere in the film"}, {"uncorrected_energy_over_this_in_hse06_ev": -0.2, "unpaired_electrons": 1, "carriers": "some trapped elsewhere in the film"}, {"uncorrected_energy_over_this_in_hse06_ev": 0.34, "unpaired_electrons": 1}], "unpaired_electrons_tried_in_either_method": [1], "starts": {"HSE06": 4, "r²SCAN": 9}, "largest_force_ev_per_angstrom": 0.027, "relaxed_positions_of_atoms_that_moved_over_0.15_angstrom": {"O2": [6.11, 5.99, 2.7], "O12": [6.75, 4.77, 10.95], "O18": [5.95, 3.84, 1.18], "O33": [6.68, 6.86, 9.65], "O41": [9.11, 6.28, 10.68], "O48": [8.69, 4.8, 1.83], "O52": [6.29, 4.64, 8.04], "O56": [10.17, 6.84, 8.31], "O59": [9.17, 8.25, 3.55], "O61": [6.68, 10.25, 1.18], "O62": [7.54, 7.29, 1.16], "O65": [4.78, 6.48, 11.49], "Zr81": [8.45, 6.46, 3.01], "Zr85": [8.4, 5.72, 8.94], "Zr87": [8.08, 9.04, 0.3], "Zr105": [6.17, 3.82, 3.28], "Al108": [6.37, 5.85, 0.89]}}, {"charge": "−1", "unpaired_electrons": 0, "lowest_of_the_charges_tried_at_fermi_levels": "above 0.83 eV", "formation_energy_in_r2scan_ev": 5.35, "correction_included_in_hse06_ev": 0.26, "bonds_of_the_added_Al": "O at 1.84, O at 1.92, O at 1.92, O at 1.95, O at 1.95 Å", "unpaired_electrons_tried_in_either_method": [0], "starts": {"HSE06": 1, "r²SCAN": 7}, "largest_force_ev_per_angstrom": 0.018, "relaxed_positions_of_atoms_that_moved_over_0.15_angstrom": {"O12": [6.78, 4.8, 10.66], "O33": [6.61, 7.01, 9.69], "O41": [9.11, 6.29, 10.69], "O48": [8.68, 4.8, 1.8], "O56": [10.17, 6.85, 8.31], "O59": [9.15, 8.24, 3.53], "O61": [6.68, 10.23, 1.18], "O62": [7.55, 7.24, 1.13], "Zr78": [6.04, 2.87, 10.92], "Zr81": [8.41, 6.46, 3.0], "Zr86": [5.0, 5.66, 9.53], "Zr87": [8.07, 9.0, 0.29], "Zr105": [6.12, 3.82, 3.29], "Al108": [6.42, 5.67, 0.85]}}]}